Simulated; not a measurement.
{"material": "amorphous Hf₅₈Sc₂₃Si₁₄Al₅ oxynitride with 50% N", "nominal_atomic_percent": {"Al": 2.01, "Hf": 23.31, "N": 29.9, "O": 29.9, "Sc": 9.24, "Si": 5.63}, "how_its_cells_were_made": "The learned potential PET-MAD-S 1.6 cooled 6 melts of about 98 atoms (starting temperature 4200 to 4500 K) at 93 to 99 K/ps, with its pressure corrected to DFT's, to 45% of their starting temperature, and then to 300 K in a few ps. VASP, in r²SCAN+rVV10 without spin, then relaxed each glass's atoms and volume at 0 K. Springs kept the hot anions from pairing. So fast a quench leaves more disorder than a real glass has, and the composition may really crystallise or unmix.", "cell": "Number 5 of 6. One cell's values scatter about the glass's.", "atoms_in_the_cell": {"Al": 2, "Hf": 23, "N": 29, "O": 29, "Sc": 9, "Si": 5}, "structure": {"method": "A learned potential's quench, last relaxed in r²SCAN+rVV10 by our DFT code.", "cubic_cell_side_angstrom": 10.627, "positions_angstrom": {"Al": [[2.27, 7.84, 1.45], [8.19, 7.33, 1.93]], "Hf": [[9.07, 4.0, 1.33], [5.15, 9.65, 0.58], [10.19, 1.34, 10.36], [6.62, 0.34, 5.05], [2.47, 2.79, 0.41], [1.21, 2.52, 7.74], [0.43, 6.94, 4.19], [5.28, 7.75, 3.14], [9.06, 3.39, 5.43], [1.13, 0.17, 5.41], [4.7, 2.7, 2.53], [3.24, 7.49, 8.8], [3.62, 1.93, 5.47], [7.58, 1.26, 2.26], [2.83, 0.11, 8.72], [8.06, 9.67, 0.02], [6.3, 8.67, 7.58], [6.3, 2.39, 10.3], [5.67, 5.23, 0.47], [8.17, 8.37, 4.74], [4.11, 3.93, 8.53], [2.73, 10.57, 2.76], [0.51, 8.15, 7.04]], "N": [[6.69, 3.29, 1.82], [9.56, 3.63, 3.36], [7.27, 6.83, 7.72], [5.6, 2.18, 6.15], [4.84, 6.11, 9.34], [2.35, 0.94, 6.92], [1.64, 9.03, 8.52], [6.5, 0.53, 0.67], [8.22, 10.28, 3.8], [1.32, 8.51, 5.09], [4.51, 3.53, 0.31], [2.91, 3.59, 6.75], [1.61, 1.37, 9.64], [3.82, 8.84, 2.0], [9.19, 0.24, 1.24], [10.05, 7.07, 8.5], [8.48, 2.5, 0.12], [5.76, 1.15, 3.42], [9.55, 7.8, 3.16], [3.23, 10.41, 4.73], [7.29, 4.2, 5.07], [5.33, 4.8, 7.04], [6.72, 4.3, 9.33], [9.55, 7.06, 5.86], [4.6, 1.87, 8.83], [2.15, 6.48, 7.37], [4.97, 5.92, 2.24], [4.71, 3.89, 4.27], [9.92, 2.11, 8.34]], "O": [[0.8, 0.49, 3.36], [1.58, 5.2, 4.89], [7.17, 1.47, 8.44], [7.8, 5.66, 1.41], [0.59, 4.48, 7.3], [10.4, 10.05, 6.64], [2.53, 3.85, 2.18], [2.86, 1.98, 3.63], [0.47, 2.6, 1.19], [7.83, 9.5, 6.57], [9.51, 10.14, 9.33], [3.9, 9.3, 9.76], [9.95, 4.71, 10.24], [9.12, 8.07, 0.54], [4.39, 8.2, 7.3], [6.0, 8.88, 4.88], [2.17, 3.98, 9.38], [0.47, 2.22, 5.47], [8.27, 1.59, 5.8], [3.55, 1.12, 1.29], [8.81, 4.75, 7.2], [1.19, 9.26, 1.38], [7.18, 6.97, 3.55], [1.77, 6.67, 2.64], [3.97, 7.03, 4.45], [5.47, 10.54, 7.04], [1.87, 7.06, 10.45], [6.65, 8.42, 1.44], [6.46, 9.18, 9.47]], "Sc": [[8.71, 3.66, 8.92], [0.24, 8.5, 10.04], [0.87, 2.75, 3.27], [10.05, 9.76, 2.62], [6.75, 4.9, 3.29], [8.91, 0.53, 7.45], [0.74, 5.56, 9.14], [3.28, 5.37, 3.43], [3.43, 8.54, 5.55]], "Si": [[5.72, 1.4, 7.66], [6.2, 5.59, 8.25], [1.94, 5.0, 6.49], [8.9, 6.41, 7.33], [5.76, 3.87, 5.68]]}}, "density": {"method": "The volume that VASP's r²SCAN+rVV10 gave after the learned potential's quench.", "known_error": "It was 4% from the measured density (root mean square) in 45 oxide glasses and dense films.", "g_per_cm3": 7.71}, "thermal_conductivity": {"method": "Calculated by the harmonic theory of Allen and Feldman, in r²SCAN+rVV10 without spin, by our plane-wave PAW DFT code. That relaxed the cell's atoms again at its volume, to 0.003 eV/Å, and found its force constants by perturbation theory, at 500 eV and Γ. They were interpolated to 4×4×4 wavevectors, with the long-ranged forces of the Born charges. A mode's diffusivity sums its couplings to the others by the heat flux, and we gave that sum's delta function a Gaussian's standard deviation of 1.2 meV, which is four spacings of the lower half of the modes. The modes have Bose–Einstein statistics, and the structure is frozen at every temperature. Anharmonicity, the long free paths of sound waves, any electrons' heat and a film's interfaces are left out.", "known_error": "It usually reads low, and it failed its check on films. For about 55 bulk oxide glasses at room temperature, it gave a median 0.8 of the measured value, and 0.65 to 1.1 for eight in ten. About a quarter of those were measured as diffusivities, which we multiplied by our own heat capacities. For 19 oxide and nitride films the median was 0.8 too, but that range was 0.5 to 1.6, and it predicted the changes between one laboratory's films no better than assuming none. In–Zn and In–Ga–Zn oxides read 0.45 to 0.75, and no oxide of Hf or Zr could be checked. Other temperatures are nearly unchecked, and the cold values can be much lower still, as Si₃N₄'s was at 100 K.", "at_300_k_w_per_m_k": 0.757, "along_x_y_and_z_at_300_k_w_per_m_k": [0.767, 0.712, 0.792], "by_temperature_w_per_m_k": {"100 K": 0.348, "150 K": 0.492, "200 K": 0.607, "250 K": 0.693, "300 K": 0.757, "400 K": 0.839, "500 K": 0.886, "600 K": 0.914}}, "dielectric_response": {"method": "Perturbation theory in r²SCAN+rVV10 by our DFT code, on a shifted 2×2×2 mesh, with the ions' part from the harmonic modes at Γ. One soft mode can dominate that part in a cell.", "known_error": "These weren't themselves checked against measurements. In 356 oxide cells both constants were a median 2% above those of a method in VASP, whose static constant erred by about 25% against measured oxides. That one was 1.6 to 1.8 times too high for five of nine films with much La or Zr, and only 0.4 to 0.6 of the four highest measured constants, those of Nb₂O₅, SrTa₂O₆, LaLuO₃ and a bismuth borate.", "electronic_dielectric_constant": 5.55, "static_dielectric_constant": 34.5, "mean_born_charges_e": {"Al": 3.1, "Hf": 4.69, "N": -3.13, "O": -2.59, "Sc": 3.85, "Si": 3.39}}, "run_times": ["r²SCAN+rVV10 relaxation, perturbation theory with a field and Allen–Feldman sums in our DFT code (97 atoms): 631 s on 16 vCPUs (AMD EPYC)."]}